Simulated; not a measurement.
{"formula": "Na2CeNpS4", "space_group": "P2/m", "property": "effective masses", "method": {"name": "r²SCAN without spin–orbit coupling or phonons, as the bare bands' conductivity masses, averaged over each edge's carriers at 300 K", "program": "The DFT code and BoltzTraP2 26.3.1"}, "notes": ["A carrier's mass is the harmonic mean over directions.", "The distance to the next band is the least at one k-point, among the states within 0.1 eV of the edge.", "The masses are averaged over magnetic domains.", "The moments are held in their order, which a real crystal may have lost at 300 K. Another order, even of nearly the same energy, can halve or double a heavy mass.", "Values are capped at 50 mₑ. A heavier mass is only rough, and the interpolation's noise can make it far too light.", "In reality an actinide's 5f bands are much changed by spin–orbit coupling and by correlation, which are left out, so the figures for any edge that is made of them are only a rough guide.", "The remaining notes are on the crystal's structure and ground state.", "r²SCAN leaves the 4f electron of trivalent Ce at the Fermi level, which can make an insulator a metal. A partly filled 4f shell has several states in r²SCAN, and a calculation can end in one that is up to 0.1 eV per atom above the lowest.", "A partly filled 5f shell has several states in r²SCAN, and a calculation can end in one that is up to 0.1 eV per atom above the lowest, with another gap and another ranking of the magnetic orders.", "The ground state's moments on neptunium are the spins alone, without the orbital moments that spin–orbit coupling brings. The real moments on neptunium, and their order, may be quite different, or they may vanish.", "r²SCAN puts the filled 5f levels of neptunium too high and the empty ones too low, so the real gap may be much wider than r²SCAN's.", "r²SCAN can choose the wrong magnetic order, or give one to a crystal that really has none."], "caution": "Some of these results are doubtful; see the notes after them.", "structure": {"cell": {"a": 7.169, "b": 4.14, "c": 7.025, "beta": 109.93}, "sites": [["Na", "1a", 0, 0, 0], ["Na", "1e", 0.5, 0.5, 0], ["Ce", "1f", 0, 0.5, 0.5], ["Np", "1g", 0.5, 0, 0.5], ["S", "2m", 0.2483, 0, 0.7346], ["S", "2n", 0.2589, 0.5, 0.2677]], "relaxed_in": "r²SCAN", "starting_structure": "a calculated one from the Alexandria database"}, "values": {"electron_mass_mₑ": 1.2, "electron_masses_by_direction_mₑ": {"at 10° from [10−1]": 1.0, "at 11° from [101]": 1.2, "along b": 1.3}, "electron_density_of_states_mass_mₑ": 1.1, "effective_density_of_conduction_states_at_300_K_per_cm3": 2.7e+19, "distance_to_the_next_conduction_band_of_its_spin_eV": 0.01, "hole_mass_mₑ": "over 50", "hole_masses_by_direction_mₑ": {"along a": "over 50", "along b": "over 50", "normal to the ab plane": "over 50"}, "hole_density_of_states_mass_mₑ": 28, "effective_density_of_valence_states_at_300_K_per_cm3": 3.7e+21, "distance_to_the_next_valence_band_of_its_spin_eV": 0.43}, "ground_state": {"method": "r²SCAN", "program": "dft", "energy_above_hull_meV_per_atom": 0, "magnetic_order": "antiferromagnetic"}, "notes_on_the_results": {"notes": ["Holes: 130 mₑ along a, 280 along b and 9400 normal to the ab plane, with a harmonic mean of 260. Their density-of-states mass, with all bands and valleys, is 27.9 mₑ. At the edge's own wavevector, the next band of its spin lies 0.44 eV lower. Among the states within 0.1 eV of the edge, that vertical distance falls to about 0.43 eV.", "The gap of these bands, 0.83 eV, is well under HSE06's, 2.09, so their edges may be other states than the real ones, or have other shapes.", "The conduction band may be cerium's 4f, which r²SCAN misplaces.", "The magnetic cell is twice as large as the crystal's primitive cell. That folds the bands, so the next band can be the same one, brought from another wavevector."], "on_the_method": {"known_error": "We have no test on magnets or on bands as narrow as its holes', whose masses depend strongly on the functional, and whose real carriers often hop as small polarons."}}, "run_times": {"this_property": ["r²SCAN single point with band energies, 5 runs (16 atoms, 5×5×5 k-mesh, spin-polarised): from 8.2 min (bands at 63 k-points) to 13 min (bands at 320 k-points) on 16 vCPUs (Intel Xeon), summing to 52 min.", "BoltzTraP2, band interpolation and Boltzmann transport (16 atoms, 18 bands, 591 irreducible k-points): 7 s on 4 vCPUs (AMD EPYC).", "Together these used 14 vCPU-hours."]}}